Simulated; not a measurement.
{"material": "amorphous Sb₂₁S₆₅Te₁₄", "nominal_atomic_percent": {"S": 65.0, "Sb": 21.0, "Te": 14.0}, "how_its_cells_were_made": "A learned potential (a NEP) cooled 6 melts of about 100 atoms (starting temperature 1200 K) at 0.7 K/ps, under 0.3 GPa, and another, PET-MAD, annealed them. VASP, in r²SCAN+rVV10 without spin, then relaxed each glass's atoms and volume at 0 K. The melts were cooled under a load, which was chosen to bring six trial glasses near their measured densities. So fast a quench leaves more disorder than a real glass has, and the composition may really crystallise or unmix.", "cell": "Number 5 of 6. One cell's values scatter about the glass's.", "atoms_in_the_cell": {"S": 63, "Sb": 20, "Te": 14}, "structure": {"method": "A learned potential's quench, last relaxed in r²SCAN+rVV10 by our DFT code.", "cubic_cell_side_angstrom": 13.919, "positions_angstrom": {"S": [[9.79, 10.69, 13.05], [2.45, 12.2, 3.01], [11.85, 4.36, 11.12], [2.63, 10.89, 12.13], [1.86, 11.87, 8.77], [0.14, 4.01, 8.32], [4.45, 2.19, 13.79], [5.53, 10.22, 7.17], [2.26, 11.28, 1.19], [5.56, 13.77, 2.51], [1.36, 3.64, 0.85], [9.96, 0.3, 11.43], [11.47, 3.2, 4.88], [0.5, 6.4, 12.13], [9.74, 0.15, 0.9], [4.03, 13.69, 5.71], [1.01, 13.62, 3.17], [4.2, 3.17, 9.78], [8.8, 3.01, 12.81], [0.17, 5.62, 3.78], [11.63, 4.13, 1.54], [11.88, 8.23, 10.55], [5.29, 6.51, 7.75], [2.23, 10.07, 5.87], [12.57, 9.27, 0.63], [6.19, 11.51, 13.32], [10.7, 9.69, 3.65], [8.82, 11.11, 6.56], [13.31, 9.68, 10.75], [1.73, 6.76, 6.75], [4.14, 7.78, 4.58], [5.68, 3.21, 6.44], [8.77, 5.39, 6.04], [1.67, 0.47, 12.57], [6.17, 9.55, 12.69], [7.53, 5.95, 4.43], [3.33, 2.18, 3.41], [12.97, 13.0, 13.74], [11.32, 7.95, 6.87], [2.85, 8.49, 9.58], [10.12, 9.12, 9.89], [8.63, 6.71, 2.94], [5.76, 9.32, 2.23], [8.03, 11.64, 10.08], [12.28, 6.22, 6.55], [8.29, 11.62, 3.05], [13.45, 1.08, 10.27], [4.71, 13.44, 10.59], [5.38, 10.84, 5.24], [3.97, 5.78, 4.44], [10.05, 1.04, 2.74], [2.19, 8.71, 4.39], [7.58, 4.84, 9.52], [8.97, 6.8, 12.09], [4.0, 5.21, 12.62], [13.13, 12.72, 3.77], [12.52, 8.85, 3.96], [12.68, 0.87, 6.69], [7.98, 0.74, 5.4], [7.42, 1.63, 9.67], [13.7, 9.46, 2.29], [12.49, 11.23, 7.45], [2.49, 7.01, 1.37]], "Sb": [[10.43, 11.52, 10.78], [3.62, 4.8, 6.91], [5.59, 1.49, 4.54], [3.76, 8.33, 7.29], [12.31, 2.14, 2.84], [0.22, 12.87, 11.42], [10.11, 11.98, 4.62], [7.05, 13.32, 11.6], [7.3, 9.63, 4.14], [6.34, 3.4, 11.06], [0.01, 12.71, 6.17], [10.9, 1.66, 13.15], [3.89, 11.1, 10.03], [0.42, 9.78, 8.4], [3.46, 12.77, 13.48], [11.58, 5.42, 3.82], [0.25, 5.8, 1.33], [2.76, 7.27, 12.86], [5.22, 1.46, 8.38], [3.75, 4.35, 1.05]], "Te": [[9.04, 7.28, 7.53], [7.1, 6.96, 10.55], [2.48, 1.05, 6.95], [7.29, 8.36, 0.62], [11.54, 0.72, 8.82], [7.05, 3.52, 2.85], [1.74, 3.0, 4.96], [11.75, 4.45, 8.4], [8.08, 13.32, 7.35], [6.46, 1.39, 0.97], [1.29, 6.24, 9.09], [0.12, 3.96, 11.72], [11.35, 11.5, 0.75], [8.42, 5.17, 13.84]]}}, "density": {"method": "The volume that VASP's r²SCAN+rVV10 gave after the learned potential's quench.", "known_error": "It was about 4% under the measured density in 32 chalcogenide glasses and films.", "g_per_cm3": 3.84}, "thermal_conductivity": {"method": "Calculated by the harmonic theory of Allen and Feldman, in r²SCAN+rVV10 without spin, by our plane-wave PAW DFT code. That relaxed the cell's atoms again at its volume, to 0.003 eV/Å, and found its force constants by perturbation theory, at 300 eV and Γ. They were interpolated to 4×4×4 wavevectors. The long-ranged forces of the Born charges are left out in this cell, where the filled and empty levels at that k-point, which may be a defect's, lie within 0.5 eV, and the levels there are smeared by 0.05 eV. A mode's diffusivity sums its couplings to the others by the heat flux, and we gave that sum's delta function a Gaussian's standard deviation of 0.47 meV, which is four spacings of the lower half of the modes. The modes have Bose–Einstein statistics, and the structure is frozen at every temperature. Anharmonicity, the long free paths of sound waves, any electrons' heat and a film's interfaces are left out.", "known_error": "It usually reads low, and it failed its check on changes. For about 35 chalcogenide glasses and films at room temperature, it gave a median of about 0.75 of the measured value, and 0.6 to 1.15 for eight in ten. Most bulk selenides read about 0.7, as did Ge₂Sb₂Te₅, the best-measured film, while one laboratory's films and two Te-rich glasses mostly read high. It followed the changes among bulk Ge–Ga–Se glasses, but among like tellurides it did worse than assuming none. Other temperatures are unchecked, and many such glasses soften or crystallise below 600 K.", "cautions": ["Some of these results are doubtful; see the notes after them."], "at_300_k_w_per_m_k": 0.167, "along_x_y_and_z_at_300_k_w_per_m_k": [0.143, 0.173, 0.184], "by_temperature_w_per_m_k": {"100 K": 0.146, "150 K": 0.158, "200 K": 0.163, "250 K": 0.165, "300 K": 0.167, "400 K": 0.168, "500 K": 0.169, "600 K": 0.17}, "notes_on_the_results": {"cautions": ["In this cell, some interpolated modes away from Γ are imaginary, and are left out."]}}, "run_times": ["r²SCAN+rVV10 relaxation, perturbation theory and Allen–Feldman sums in our DFT code (97 atoms): 457 s on 16 vCPUs (AMD EPYC)."]}